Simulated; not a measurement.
{"formula": "CaPdTe", "space_group": "P6_3/mmc", "property": "electronic permittivity and Born charges", "method": {"name": "HSE06 perturbation theory, with the ions held, on the structure from r²SCAN", "program": "dft", "known_error": "In our tests of HSE06 on 19 crystals without moments, the electronic permittivity was typically 2% from the measured one, and at worst 35% too low."}, "notes": ["HSE06, or a U, can also open a gap in a crystal that is really a metal, and an insulator's response then doesn't apply to it.", "The structure's stability wasn't tested in HSE06.", "The remaining notes are on the crystal's structure and ground state.", "The ground state's two gaps alone don't show whether spin–orbit coupling has inverted the bands."], "caution": "Some of these results are doubtful; see the notes after them.", "structure": {"cell": {"a": 4.58, "c": 7.959}, "sites": [["Ca", "2a", 0, 0, 0], ["Pd", "2c", "1/3", "2/3", 0.25], ["Te", "2d", "1/3", "2/3", 0.75]], "relaxed_in": "r²SCAN", "starting_structure": "a calculated one, made by putting other elements into a structure from the Materials Project or the Crystallography Open Database and relaxing it with the learned potential PET-OMat"}, "values": {"electronic_permittivity": null, "refractive_index": null, "principal_refractive_indices": null, "birefringence": null, "reflectance_below_the_gap": null, "electronic_polarisability_Å3_per_formula_unit": null, "electronic_permittivity_tensor": null, "born_charges_e": null}, "ground_state": {"method": "r²SCAN", "program": "dft", "energy_above_hull_meV_per_atom": 79, "magnetic_order": "none"}, "notes_on_the_results": {"notes": ["The field's first k-mesh was too coarse, so HSE06's response is from a finer one. The DFT code puts the error of ε∞ from its k-points at 0.3, or 2.4% of its mean, which is within the 5% that we allow.", "The numbers that follow are only as calculated, and are too unsure to count as results. In HSE06 the least direct gap is under our limit of 0.3 eV, below which the response to a field may not be converged.", "Electronic permittivity ε∞, with the ions held: 14.58 in the plane of a and b and 8.52 along c, with a mean of 12.56. Well below the gap and above the vibrations, the mean gives a refractive index of 3.544, and the birefringence is 0.899, with the lower index for a field along c.", "Born charges in e, as means over directions: Ca +2.64, Pd −0.36, Te −2.28.", "The crystal has no gap in r²SCAN, and a separate run found one of 0.23 eV in HSE06. Band gap in HSE06, with spin–orbit coupling: 0.11 eV, against 0.23 eV without it.", "Where the gap without exact exchange is narrow or closed, as it is here, HSE06's electronic permittivity can be far off.", "The remaining notes are on the crystal's structure and ground state.", "The ground state's bands, in r²SCAN, touch or overlap only slightly, and that functional can close a real gap."]}, "run_times": {"this_property": ["HSE06 single point (6 atoms, 75 k-points): 6 s on 16 vCPUs (AMD EPYC).", "HSE06 DFPT permittivity and Born charges with their ground state (6 atoms, 75 k-points, 2,704-point k-mesh for the field's response in a reduced basis, 18-point k-mesh for the exact exchange in that response): 13 min on 16 vCPUs (AMD EPYC).", "HSE06 DFPT permittivity and Born charges with their ground state (6 atoms, 320 k-points, 4,056-point non-uniform k-mesh for the field's response in a reduced basis, 18-point k-mesh for the exact exchange in that response): 15 min on 32 vCPUs (Intel Xeon).", "Together these used 11 vCPU-hours."]}}